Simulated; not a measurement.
{"series": "Capture at the (0/-1) level of Zn_Si in silicon, alone and with a neighbouring defect", "what_changes": "the neighbour", "about": "These values are gathered from the members' own records, and the series may have further members that aren't given here. A pair of members is compared in the methods that have both. The methods disagree on it if two put it in opposite orders, each by more than any stated margin, and it's otherwise too close to tell if one is within that margin. Signs are counted likewise. A percentage is null where the mean size is within the margin. Agreement between methods doesn't show that they're right.", "quantities": [{"quantity": "the level above the valence band, in eV", "methods_and_checks": ["DFT, in supercells of 120 to 224 sites, with the screened hybrid HSE06, r²SCAN with 1/ε∞ of exact exchange (DD-r²SCAN), the middle-range hybrid HISS and plain r²SCAN. Each has its own band edges and its own curves, along the line between the two charges' minima. A small v is a vacancy. HSE06's levels passed their lab check, missing 55 measured ones, mostly in Si, Ge and GaN, by 0.13 eV on average (10% of the gap), while HISS's and r²SCAN's failed it. HSE06's differences within a host missed by 0.14 eV, nearly their own mean size, its only three in oxides were about 0.4 eV too shallow, and no gate oxide or silicon nitride was checked."], "members": [{"member": "Zn_Si", "note": "Its own record has further notes.", "DD-r²SCAN": 0.29, "HISS": 0.43}, {"member": "Zn_Si–v_Si", "note": "Its own record has further notes. In Zn_Si–v_Si(0), Zn has left its site. In Zn_Si–v_Si(-1), Zn has left its site.", "DD-r²SCAN": 0.69}, {"member": "Zn_Si–H_i", "DD-r²SCAN": 0.26}, {"member": "Zn_Si–Li_i", "note": "Its own record has further notes."}, {"member": "B_Si–Zn_Si", "note": "Its own record has further notes.", "HSE06": 0.23, "DD-r²SCAN": 0.23}, {"member": "C_Si–Zn_Si", "note": "Its own record has further notes.", "DD-r²SCAN": 0.33}, {"member": "N_Si–Zn_Si", "note": "Its own record has further notes.", "HSE06": 0.26, "DD-r²SCAN": 0.23}, {"member": "Zn_Si–F_i", "HSE06": 0.45, "DD-r²SCAN": 0.43, "r²SCAN": 0.25}, {"member": "Zn_Si–Na_i"}, {"member": "Al_Si–Zn_Si", "HISS": 0.29}, {"member": "Zn_Si–Cr_i", "note": "Its own record has further notes.", "HSE06": 0.88}, {"member": "Zn_Si–Fe_i", "note": "Its own record has further notes.", "HISS": 0.94, "r²SCAN": 0.49}, {"member": "Zn_Si–Co_i", "note": "Its own record has further notes."}, {"member": "Zn_Si–Ni_i", "note": "Its own record has further notes.", "HSE06": 0.63, "HISS": 0.69}, {"member": "Zn_Si–Cu_i", "note": "Its own record has further notes."}, {"member": "Zn_Si–Zn_Si", "note": "Its own record has further notes.", "HSE06": 0.29}, {"member": "Ga_Si–Zn_Si"}, {"member": "Ge_Si–Zn_Si", "note": "Its own record has further notes.", "HISS": 0.44}, {"member": "As_Si–Zn_Si", "note": "Its own record has further notes.", "HISS": 0.47}, {"member": "In_Si–Zn_Si", "note": "Its own record has further notes.", "DD-r²SCAN": 0.25, "HISS": 0.33}, {"member": "Sn_Si–Zn_Si", "HISS": 0.56}, {"member": "Sb_Si–Zn_Si", "note": "Its own record has further notes.", "HISS": 0.44}, {"member": "Pt_Si–Zn_Si", "note": "Its own record has further notes.", "HISS": 1.06}, {"member": "Bi_Si–Zn_Si", "HSE06": 0.29, "DD-r²SCAN": 0.29, "HISS": 0.43}]}, {"quantity": "the mean of the two charges' relaxation energies, in eV", "methods_and_checks": ["DFT, in supercells of 120 to 224 sites, with the screened hybrid HSE06, r²SCAN with 1/ε∞ of exact exchange (DD-r²SCAN), the middle-range hybrid HISS and plain r²SCAN. Each has its own band edges and its own curves, along the line between the two charges' minima. A small v is a vacancy. These missed their lab check: 20 in HSE06, mostly in GaN, were too large by 0.17 eV on average (53% of their mean), as an offset and not a factor, though changes within a host were good to 28%."], "members": [{"member": "Zn_Si", "note": "Its own record has further notes. HSE06's and DD-r²SCAN's rest on an extended curve.", "r²SCAN": 0.04}, {"member": "Zn_Si–v_Si", "note": "Its own record has further notes. In Zn_Si–v_Si(0), Zn has left its site. In Zn_Si–v_Si(-1), Zn has left its site. r²SCAN's rests on an extended curve.", "HSE06": 0.04, "DD-r²SCAN": 0.04, "r²SCAN": 0.02}, {"member": "Zn_Si–H_i", "note": "HSE06's and DD-r²SCAN's rest on an extended curve."}, {"member": "Zn_Si–Li_i", "note": "Its own record has further notes. HSE06's and DD-r²SCAN's rest on an extended curve.", "HSE06": 0.13, "DD-r²SCAN": 0.09}, {"member": "B_Si–Zn_Si", "note": "Its own record has further notes. HSE06's and DD-r²SCAN's rest on an extended curve.", "HSE06": 0.13, "DD-r²SCAN": 0.11}, {"member": "C_Si–Zn_Si", "note": "Its own record has further notes. r²SCAN's rests on an extended curve.", "r²SCAN": 0.07}, {"member": "N_Si–Zn_Si", "note": "Its own record has further notes. HSE06's and DD-r²SCAN's rest on an extended curve."}, {"member": "Zn_Si–F_i", "DD-r²SCAN": 0.16, "HISS": 0.23}, {"member": "Zn_Si–Na_i", "note": "HSE06's rests on an extended curve.", "r²SCAN": 0.03}, {"member": "Al_Si–Zn_Si", "note": "HISS's rests on an extended curve.", "HSE06": 0.06, "DD-r²SCAN": 0.03}, {"member": "Zn_Si–Cr_i", "note": "Its own record has further notes.", "HSE06": 0.09, "DD-r²SCAN": 0.08, "r²SCAN": 0.07}, {"member": "Zn_Si–Fe_i", "note": "Its own record has further notes.", "HSE06": 0.09, "DD-r²SCAN": 0.08, "r²SCAN": 0.07}, {"member": "Zn_Si–Co_i", "note": "Its own record has further notes.", "HISS": 0.16, "r²SCAN": 0.05}, {"member": "Zn_Si–Ni_i", "note": "Its own record has further notes.", "DD-r²SCAN": 0.09, "HISS": 0.13, "r²SCAN": 0.08}, {"member": "Zn_Si–Cu_i", "note": "Its own record has further notes.", "HSE06": 0.11, "r²SCAN": 0.04}, {"member": "Zn_Si–Zn_Si", "note": "Its own record has further notes.", "HSE06": 0.05, "DD-r²SCAN": 0.05, "HISS": 0.08, "r²SCAN": 0.03}, {"member": "Ga_Si–Zn_Si", "HSE06": 0.07, "DD-r²SCAN": 0.05}, {"member": "Ge_Si–Zn_Si", "note": "Its own record has further notes. HSE06's and DD-r²SCAN's rest on an extended curve.", "DD-r²SCAN": 0.11, "r²SCAN": 0.04}, {"member": "As_Si–Zn_Si", "note": "Its own record has further notes.", "HSE06": 0.13, "DD-r²SCAN": 0.11, "r²SCAN": 0.04}, {"member": "In_Si–Zn_Si", "note": "Its own record has further notes.", "HSE06": 0.04, "DD-r²SCAN": 0.03, "HISS": 0.11, "r²SCAN": 0.02}, {"member": "Sn_Si–Zn_Si", "HSE06": 0.11, "DD-r²SCAN": 0.09, "HISS": 0.13, "r²SCAN": 0.07}, {"member": "Sb_Si–Zn_Si", "note": "Its own record has further notes.", "DD-r²SCAN": 0.09}, {"member": "Pt_Si–Zn_Si", "note": "Its own record has further notes.", "DD-r²SCAN": 0.13, "r²SCAN": 0.09}, {"member": "Bi_Si–Zn_Si", "HSE06": 0.11, "DD-r²SCAN": 0.08}]}, {"quantity": "the classical barrier to capturing an electron, in eV, where the level is in the gap and the curves give one under 2.5", "methods_and_checks": ["DFT, in supercells of 120 to 224 sites, with the screened hybrid HSE06, r²SCAN with 1/ε∞ of exact exchange (DD-r²SCAN), the middle-range hybrid HISS and plain r²SCAN. Each has its own band edges and its own curves, along the line between the two charges' minima. A small v is a vacancy. These missed their lab check: half of 16 in HSE06 were 0.12 to 2.3 eV where the measured activation energy is under 0.09, so a high one doesn't show that the real capture is slow."], "members": [{"member": "Zn_Si", "note": "Its own record has further notes. HSE06's, DD-r²SCAN's, HISS's and r²SCAN's rest on an extended curve."}, {"member": "Zn_Si–v_Si", "note": "Its own record has further notes. In Zn_Si–v_Si(0), Zn has left its site. In Zn_Si–v_Si(-1), Zn has left its site. HSE06's, DD-r²SCAN's and r²SCAN's rest on an extended curve."}, {"member": "Zn_Si–H_i", "note": "HSE06's, DD-r²SCAN's and HISS's rest on an extended curve."}, {"member": "Zn_Si–Li_i", "note": "Its own record has further notes. HSE06's, DD-r²SCAN's and HISS's rest on an extended curve."}, {"member": "B_Si–Zn_Si", "note": "Its own record has further notes. HSE06's, DD-r²SCAN's and HISS's rest on an extended curve."}, {"member": "C_Si–Zn_Si", "note": "Its own record has further notes. HSE06's, DD-r²SCAN's, HISS's and r²SCAN's rest on an extended curve."}, {"member": "N_Si–Zn_Si", "note": "Its own record has further notes. HSE06's is over 2.5."}, {"member": "Zn_Si–F_i", "note": "HSE06's, DD-r²SCAN's, HISS's and r²SCAN's rest on an extended curve."}, {"member": "Zn_Si–Na_i", "note": "HSE06's, DD-r²SCAN's and r²SCAN's rest on an extended curve."}, {"member": "Al_Si–Zn_Si", "note": "HSE06's and DD-r²SCAN's rest on an extended curve."}, {"member": "Zn_Si–Cr_i", "note": "Its own record has further notes. DD-r²SCAN's rests on an extended curve.", "HSE06": 0.09, "r²SCAN": 0.01}, {"member": "Zn_Si–Fe_i", "note": "Its own record has further notes. HSE06's, DD-r²SCAN's, HISS's and r²SCAN's rest on an extended curve."}, {"member": "Zn_Si–Co_i", "note": "Its own record has further notes. HSE06's, DD-r²SCAN's and r²SCAN's rest on an extended curve."}, {"member": "Zn_Si–Ni_i", "note": "Its own record has further notes. HSE06's, DD-r²SCAN's, HISS's and r²SCAN's rest on an extended curve."}, {"member": "Zn_Si–Cu_i", "note": "Its own record has further notes. r²SCAN's rests on an extended curve."}, {"member": "Zn_Si–Zn_Si", "note": "Its own record has further notes. HSE06's is not found, as the level stops moving."}, {"member": "Ga_Si–Zn_Si", "note": "DD-r²SCAN's rests on an extended curve."}, {"member": "Ge_Si–Zn_Si", "note": "Its own record has further notes. HSE06's, DD-r²SCAN's and HISS's rest on an extended curve."}, {"member": "As_Si–Zn_Si", "note": "Its own record has further notes. HSE06's, DD-r²SCAN's, HISS's and r²SCAN's rest on an extended curve."}, {"member": "In_Si–Zn_Si", "note": "Its own record has further notes. HSE06's rests on an extended curve."}, {"member": "Sn_Si–Zn_Si", "note": "HSE06's, DD-r²SCAN's and HISS's rest on an extended curve."}, {"member": "Sb_Si–Zn_Si", "note": "Its own record has further notes. HSE06's, DD-r²SCAN's and HISS's rest on an extended curve."}, {"member": "Pt_Si–Zn_Si", "note": "Its own record has further notes. HSE06's, DD-r²SCAN's and HISS's rest on an extended curve.", "HSE06": 0.01, "DD-r²SCAN": 0.04, "HISS": 0.07, "r²SCAN": 0.01}, {"member": "Bi_Si–Zn_Si", "note": "HSE06's, DD-r²SCAN's and HISS's rest on an extended curve."}]}, {"quantity": "the classical barrier to capturing a hole, in eV, where the level is in the gap and the curves give one under 2.5", "methods_and_checks": ["DFT, in supercells of 120 to 224 sites, with the screened hybrid HSE06, r²SCAN with 1/ε∞ of exact exchange (DD-r²SCAN), the middle-range hybrid HISS and plain r²SCAN. Each has its own band edges and its own curves, along the line between the two charges' minima. A small v is a vacancy. These missed their lab check: half of 16 in HSE06 were 0.12 to 2.3 eV where the measured activation energy is under 0.09, so a high one doesn't show that the real capture is slow."], "members": [{"member": "Zn_Si", "note": "Its own record has further notes. HSE06's, DD-r²SCAN's, HISS's and r²SCAN's rest on an extended curve."}, {"member": "Zn_Si–v_Si", "note": "Its own record has further notes. In Zn_Si–v_Si(0), Zn has left its site. In Zn_Si–v_Si(-1), Zn has left its site. HSE06's is over 2.5."}, {"member": "Zn_Si–H_i", "note": "HSE06's and HISS's rest on an extended curve.", "HSE06": 0.06}, {"member": "Zn_Si–Li_i", "note": "Its own record has further notes. HSE06's is 0.0 to 0.2, by where the extension begins. HISS's rests on an extended curve. In HSE06 the range of the hole's barrier includes an extension from a point at which two orbitals seem to mix, which tends to be too high."}, {"member": "B_Si–Zn_Si", "note": "Its own record has further notes. HSE06's is 0.0 to 0.2, by where the extension begins. HISS's rests on an extended curve. In HSE06 the range of the hole's barrier includes an extension from a point at which two orbitals seem to mix, which tends to be too high.", "HISS": 0.09}, {"member": "C_Si–Zn_Si", "note": "Its own record has further notes. HSE06's, DD-r²SCAN's, HISS's and r²SCAN's rest on an extended curve.", "DD-r²SCAN": 0.13, "r²SCAN": 0.08}, {"member": "N_Si–Zn_Si", "note": "Its own record has further notes. HSE06's and DD-r²SCAN's rest on an extended curve.", "HSE06": 0.03, "DD-r²SCAN": 0.07}, {"member": "Zn_Si–F_i", "note": "HSE06's, DD-r²SCAN's and HISS's rest on an extended curve."}, {"member": "Zn_Si–Na_i", "note": "HSE06's rests on an extended curve.", "HSE06": 0.09}, {"member": "Al_Si–Zn_Si", "note": "HSE06's is 0.2 to 0.4, by where the extension begins. DD-r²SCAN's and HISS's rest on an extended curve.", "HISS": 0.08}, {"member": "Zn_Si–Cr_i", "note": "Its own record has further notes. HSE06's is 1.8 to over 2.5, by where the extension begins. r²SCAN's rests on an extended curve. In HSE06 the range of the hole's barrier includes an extension from a point at which two orbitals seem to mix, which tends to be too high."}, {"member": "Zn_Si–Fe_i", "note": "Its own record has further notes. HSE06's, DD-r²SCAN's and r²SCAN's rest on an extended curve."}, {"member": "Zn_Si–Co_i", "note": "Its own record has further notes. HSE06's is 0.2 to 0.6, by where the extension begins. HISS's rests on an extended curve. In HSE06 the range of the hole's barrier includes an extension from a point at which two orbitals seem to mix, which tends to be too high."}, {"member": "Zn_Si–Ni_i", "note": "Its own record has further notes. HSE06's is 0.7 to 2.1, by where the extension begins. DD-r²SCAN's, HISS's and r²SCAN's rest on an extended curve. In HSE06 the range of the hole's barrier includes an extension from a point at which two orbitals seem to mix, which tends to be too high."}, {"member": "Zn_Si–Cu_i", "note": "Its own record has further notes. HSE06's is 0.2 to 0.6, by where the extension begins. HISS's rests on an extended curve. In HSE06 the range of the hole's barrier includes an extension from a point at which two orbitals seem to mix, which tends to be too high."}, {"member": "Zn_Si–Zn_Si", "note": "Its own record has further notes. HSE06's, DD-r²SCAN's and r²SCAN's rest on an extended curve."}, {"member": "Ga_Si–Zn_Si", "note": "HSE06's is 0.2 to 0.3, by where the extension begins. DD-r²SCAN's and HISS's rest on an extended curve."}, {"member": "Ge_Si–Zn_Si", "note": "Its own record has further notes. HSE06's, DD-r²SCAN's and HISS's rest on an extended curve."}, {"member": "As_Si–Zn_Si", "note": "Its own record has further notes. HSE06's is 0.1 to 0.4, by where the extension begins. HISS's and r²SCAN's rest on an extended curve. In HSE06 the range of the hole's barrier includes an extension from a point at which two orbitals seem to mix, which tends to be too high."}, {"member": "In_Si–Zn_Si", "note": "Its own record has further notes. HSE06's is not found, as the level stops moving."}, {"member": "Sn_Si–Zn_Si", "note": "HSE06's is not found, as too few points count."}, {"member": "Sb_Si–Zn_Si", "note": "Its own record has further notes. HSE06's is 0.1 to 0.4, by where the extension begins. DD-r²SCAN's and HISS's rest on an extended curve. In HSE06 the range of the hole's barrier includes an extension from a point at which two orbitals seem to mix, which tends to be too high."}, {"member": "Pt_Si–Zn_Si", "note": "Its own record has further notes. HSE06's is not found, as the level stops moving."}, {"member": "Bi_Si–Zn_Si", "note": "HSE06's is 0.2 to 0.6, by where the extension begins."}]}]}